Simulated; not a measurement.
{"formula": "ZrCuZn2", "space_group": "Cmcm", "property": "electric field gradients and quadrupole couplings", "method": {"name": "r²SCAN", "program": "dft", "known_error": "In our tests on 74 crystals, 83 quadrupole couplings of various elements lay typically 10% from the measured ones, and within 25% four times in five, though small ones can be far off."}, "notes": ["The gradients are for atoms at rest. Vzz is the tensor's principal value of largest size. A coupling is the size of eQVzz/h, for the isotope's tabulated quadrupole moment Q (Stone, IAEA, INDC(NDS)-0833, 2021)."], "caution": "Some of these results are doubtful; see the notes after them.", "structure": {"cell": {"a": 4.133, "b": 9.41, "c": 6.333}, "sites": [["Zr", "4c", 0, 0.0818, 0.25], ["Cu", "4c", 0, 0.793, 0.25], ["Zn", "8f", 0, 0.3711, 0.0536]], "relaxed_in": "r²SCAN", "starting_structure": "a calculated one from the Alexandria database"}, "values": {"sites": {"Zr": {"Vzz_1e21_V_per_m2": 1.62, "asymmetry": 0.28, "isotope": "91Zr", "quadrupole_coupling_size_MHz": 6.88, "highest_NQR_line_MHz": 2.03}, "Cu": {"Vzz_1e21_V_per_m2": 0.89, "asymmetry": 0.94, "Vzz_axis": "along c", "isotope": "63Cu", "quadrupole_coupling_size_MHz": 4.73, "highest_NQR_line_MHz": 2.69}, "Zn": {"Vzz_1e21_V_per_m2": 2.54, "asymmetry": 0.29, "isotope": "67Zn", "quadrupole_coupling_size_MHz": 7.5, "highest_NQR_line_MHz": 2.21}}}, "ground_state": {"method": "r²SCAN", "program": "dft", "energy_above_hull_meV_per_atom": 22, "magnetic_order": "none"}, "notes_on_the_results": {"notes": ["By Löwdin's projections, Cu's d orbitals hold 9.71 electrons, and dxy + dx²−y² − (dxz + dyz)/2 − dz² is −0.03, with z along the axis of Vzz. These counts move charge from anions to cations, so they compare only between sites with like neighbours, and to about 0.03 electron. A positive imbalance makes Vzz more positive, but uneven p orbitals, which aren't counted, often outweigh it.", "At Zr and Zn, a coarser mesh of k-points may change the gradient by up to a quarter, or by 0.04 × 10²¹ V/m² where it is small.", "Where the asymmetry is near 1, Vzz's sign and axis say little."]}, "run_times": {"this_property": ["r²SCAN single point with electric field gradients, 2 runs (8 atoms): 11 s (1,536 k-points) and 27 s (3,240 k-points) on 16 vCPUs (AMD EPYC).", "r²SCAN single point (8 atoms, 800 k-points): 39 s on 4 vCPUs (AMD EPYC).", "Together these used 13 vCPU-minutes."]}}